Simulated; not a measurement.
{"formula": "C6H5ClN6", "space_group": "Pc", "property": "Bader charges", "method": {"name": "r²SCAN+rVV10, with Bader's analysis of the density", "program": "our DFT code", "known_error": "In our tests on over 100 crystals, our DFT code's and VASP's mean charges of an element differed by 0.01 e in the median, and by about 0.3 e at most, in perchlorates, where our DFT code's match a calculation with all the electrons."}, "notes": ["Sites are numbered by element in the order of the structure's list, and are given only where an element's atoms differ by 0.05 e or more.", "A Bader charge is not an oxidation state: in a salt it's usually smaller, and in an alloy it also counts how the atoms share the space.", "Our own script averages the atoms' charges, and gives any maximum of the density on a bond between two like atoms of a non-metal or metalloid to those atoms.", "The remaining notes are on the crystal's structure and ground state.", "In a crystal of molecules, the gap in r²SCAN+rVV10 was typically 35 to 45% narrower than by G₀W₀ in our tests."], "caution": "The crystal's structure or ground state is in some doubt; see the notes after the results.", "values": {"mean_charges_e": {"C": 0.94, "H": 0.27, "N": -1.13, "Cl": -0.23}, "charges_of_unlike_sites_e": {"C1": 0.37, "C2": 1.67, "C3": 1.42, "C4": 1.68, "C5": 0.53, "C6": -0.01, "H1": 0.14, "H2": 0.09, "H3": 0.53, "H4": 0.13, "H5": 0.46, "N1": -0.93, "N2": -1.25, "N3": -1.27, "N4": -1.26, "N5": -1.31, "N6": -0.74}, "mean_basin_volumes_Å3": {"C": 8.1, "H": 5.3, "N": 14.5, "Cl": 30.5}}, "structure": {"cell": {"a": 3.881, "b": 5.69, "c": 17.493, "beta": 91.25}, "sites": [["C", "2a", 0, 0.0752, 0], ["C", "2a", 0.1632, 0.1177, 0.1363], ["C", "2a", 0.2316, 0.1559, 0.261], ["C", "2a", 0.483, 0.1429, 0.7019], ["C", "2a", 0.7186, 0.4109, 0.9924], ["C", "2a", 0.8119, 0.2106, 0.9496], ["H", "2a", 0.1244, 0.0928, 0.4951], ["H", "2a", 0.568, 0.4385, 0.4744], ["H", "2a", 0.739, 0.4219, 0.6555], ["H", "2a", 0.7418, 0.1682, 0.8912], ["H", "2a", 0.7769, 0.3891, 0.7547], ["N", "2a", 0.0113, 0.1938, 0.0678], ["N", "2a", 0.0881, 0.2442, 0.1982], ["N", "2a", 0.3581, 0.0707, 0.6332], ["N", "2a", 0.421, 0.0321, 0.7695], ["N", "2a", 0.6823, 0.3307, 0.7041], ["N", "2a", 0.837, 0.4005, 0.0638], ["Cl", "2a", 0.1517, 0.6818, 0.8435]], "relaxed_in": "r²SCAN+rVV10", "starting_structure": "a measured one from the Crystallography Open Database"}, "ground_state": {"method": "r²SCAN+rVV10", "program": "our DFT code", "energy_above_hull_meV_per_atom": 253, "magnetic_order": "none"}, "notes_on_the_results": {"notes": ["The remaining notes are on the crystal's structure and ground state.", "Its volume ends 6% smaller and its cell's a ends 10% shorter than in the measured structure from which it began. The calculation leaves out thermal and zero-point expansion."]}, "run_times": {"this_property": ["Our DFT code, r²SCAN+rVV10 single point with Bader charges (36 atoms, 100 k-points): 27 s on 16 vCPUs (AMD EPYC)."]}}